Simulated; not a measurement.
{"defect": "a dangling bond on N, backed by two Si", "passivant": "H", "place": "4.6 Å into the amorphous Si₂N₂O from interface 1, Si(001) under Si₂N₂O", "stack": "Si₂N₂O on Si(001)", "series": ["one dangling bond's passivants (at H170, a dangling bond on N, backed by two Si) in a stack of Si₂N₂O on Si(001), by the passivant", "H on the dangling bonds in a stack of Si₂N₂O on Si(001)"], "model": "The clean cell has 244 atoms and is 11.5 × 11.5 Å in the plane. It repeats 18 Å of Si and 10 Å of amorphous Si₂N₂O, with no vacuum. In the plane the Si has r²SCAN's lattice constant (a = 5.444 Å). The film is one small, fully bonded network of about 2.9 g/cm³, which stands in for the glass. The channel's atoms with one, two and three bonds to O or N number 2, 6 and 1 at interface 1, and 2, 6 and 1 at interface 2. The cell is one of 48 networks that were annealed by switching bonds under a model of springs, with eight H atoms on chosen sorts of site. The learned potential PET-MAD relaxed the lowest, and r²SCAN chose among eight for a low energy, a clean gap, a small field in the channel and a usual density. The first choice broke bonds as it aged, and this is a later one. The cell was aged until 47 anneals and pushes with PET-MAD proposed nothing that r²SCAN put 0.01 eV lower. r²SCAN then relaxed its atoms and its period. A real interface has many local structures, and this is only one.", "method": "Plane-wave PAW DFT in our DFT code, with waves that fade out about a cutoff of 510 eV and end at 561, the one k-point (¼, ¼, ¼) and 0.01 eV of Gaussian smearing. The meta-GGA r²SCAN and the screened hybrid HSE06 each relaxed all the atoms, at a fixed lattice. The learned potential PET-MAD, which knows no charge, relaxed 11 starts of the bare defect and 14 with the passivant, and proposed their forms. Rough neutral single points, and then the relaxed states' orbitals, suggested which charges could be stable with the Fermi level between about -1.7 and 2.7 eV on HSE06's scale below. No charge past ±4 was tried, nor past ±2 in a cell that differs from the clean one only by an O atom or an added H. r²SCAN relaxed the likeliest forms, and any that were built by rule, with the charge +1, 0 or −1 when bare and 0 with the passivant. In each charge that the passivated one held, it also relaxed any new form among the lowest two that another learned potential found from those forms and 32 or more distortions. HSE06 relaxed the lowest of them, and further starts. Each charge's lowest state was then solved again with a free spin and a search for lower electronic states. A charge counts only if it stays at the defect, and its periodic images are removed by this study's own solution of Komsa and Pasquarello's model for layered dielectrics. The single points are only of the charges that HSE06 holds. So small a cell can't show a shallow level. A layer's band edges are calculated apart, in the same functional on a k-mesh, and lined up by the potential at its inner atoms. They are the bulk material's, and lack a thin layer's confinement, though a monolayer's are those of the lone sheet. A crystal's have r²SCAN's shift from spin–orbit coupling, which nothing else has, and a glass's lie in the tails of its bands. No energy has vibrations or temperature.", "known_errors": "Against 10 measured activation energies of H₂'s reaction with dangling bonds and of the H's loss, with zero-point terms, HSE06 was 0.35 eV off on average (16% of their size). That missed our marks, but beat predicting no change between like cases. The others' mean misses were: HISS 0.36 eV (17%), r²SCAN 0.39 eV (18%). At the Si and Ge of a channel, its barriers counted from H₂ in the gas were on average 0.33 eV too low (21%), and its energies to free an H atom 0.48 eV too high (18%). Some of the measured barriers count from H₂ dissolved in the oxide, which could move that first error by 0.1 eV (6%) either way. Those are all in Si, SiGe, SiC or SiO₂, and no other material's, passivant's or step's energy was checked. r²SCAN's anharmonic X–H stretches were on average 2.6% from 12 measured ones, some of them on free surfaces. That failed our check, as it did no better between like cases than predicting no change. Against 10 measured levels of dangling bonds at Si and SiC under SiO₂, HSE06 was 0.58 eV off on average (28% of the gap). That failed our check, as it did no better between like cases than predicting no change. On Si its +1/0 levels were on average 0.31 eV too low (28%), and its 0/−1 levels 0.13 eV too high (12%). On SiC those of a C adatom over a second-layer C, which may not be the measured centre, were 2.01 eV too high (62%). Against 46 measured levels of main-group defects in bulk crystals, placed in the middle of such stacks' channels, HSE06 gave a value for 43, and was 0.13 eV off on average (7% of the gap). That missed our marks, but beat predicting no change between like cases. Against 24 measured levels of transition metals placed likewise, HSE06 was 0.18 eV off on average (13% of the gap). That passed our check. Against 9 measured levels in insulators, which are less surely assigned, HSE06 gave a value for 7, and was 0.54 eV off on average (8% of the insulator's calculated gap), mostly too low. That missed our marks, but beat predicting no change between like cases. Against 36 measured valence offsets at insulators, HSE06 was 0.73 eV off on average (36% of their size), mostly too low. That missed our marks, but beat predicting no change between like cases. HSE06's isotropic hyperfine couplings were a median of 22% from 9 measured ones. That missed our marks, but beat predicting no change between like cases. A 4×4 k-mesh moved r²SCAN's formation energies of seven defects by up to 0.03 eV (about 1%) in a stack on Si that is 12 Å wide, and a Si vacancy's by 0.18 eV (about 5%) in one of 11 Å. The search for forms had one round unless the method says two, and it can miss a lower one, above all in a glass. After one round, a harder search put some charge over 0.1 eV lower in r²SCAN in 18 of 70 random defects, by 0.55 eV on average (19% of those formation energies) and up to 1.3. After two, a third round did so in 8 of 50 others, by 0.47 eV on average (23% of those formation energies) and up to 1.0. A state with fewer than two unpaired electrons had our DFT code's light search for lower electronic states, and its standard one lowered none of 180 such states. In 139 defects, VASP's r²SCAN levels on the same structures differed by 0.02 eV on average (0.8% of the first layer's HSE06 gap). In 73 cases drawn at random, a wider search from another seed found a passivated form over 0.1 eV lower in r²SCAN for 21, by up to 3.44 eV (74% of its binding energy). In 69 cases, VASP's r²SCAN binding energy on the same structures differed by 0.03 eV on average (0.5%).", "notes": ["The passivated site is the clean stack's own, which was built round this H.", "In each charge the search preferred forms in which the passivant stays as a cap on that atom. One with other bonds can be lower.", "The lone interstitial: In HSE06's charge +1 it brings the new bonds N126–Si211, N152–Si209 and N155–H245.", "Bare: The defect may have further levels in its own layer's wider gap, since a charge whose orbital lies in the bands of Si can't be kept on it here.", "Bare: At a level outside the gap of Si, one of the two charges would in time give its carrier to those bands. It stays at the defect here, since this thin cell's gap is wider or its own atoms hold it.", "With the passivant: No other charge was run, as no form had an orbital at the defect that could take one in that range. This cell can't show a shallow level.", "With the passivant: The defect may have further levels in its own layer's wider gap, since a charge whose orbital lies in the bands of Si can't be kept on it here."], "conventions": "Edges, levels and orbitals count from each functional's own valence edge of Si, where that layer comes nearest to the bare defect, though a lone interstitial inside that layer counts from the edge at its own place. A built-in field makes that edge vary with depth, which moves any energy that changes the charge. A binding energy is what it takes to remove the passivant, and a reaction energy is negative where passivation gives energy off. An energy at an edge or at mid-gap has the Fermi level there in Si, and each defect in its lowest held charge. Atoms keep their numbers in the clean stack, added ones follow those, and z runs across the layers. Each near atom is at its periodic image nearest the defect, so a bond may cross the cell's edge. An IAO charge is an atom's charge in our DFT code's intrinsic atomic orbitals.", "band_edges_eV": {"HSE06": {"Si": {"valence": 0.0, "conduction": 1.13}, "amorphous Si₂N₂O": {"valence": -1.66, "conduction": 3.35}}, "HISS": {"Si": {"valence": 0.0, "conduction": 1.41}, "amorphous Si₂N₂O": {"valence": -1.96, "conduction": 3.92}}, "TASK": {"Si": {"valence": 0.0, "conduction": 1.0}, "amorphous Si₂N₂O": {"valence": -1.54, "conduction": 3.76}}, "r²SCAN": {"Si": {"valence": 0.0, "conduction": 0.76}, "amorphous Si₂N₂O": {"valence": -1.3, "conduction": 2.77}}, "G₀W₀ from HSE06, in the bulk crystal, on HSE06's scale, with no like correction to the defect's levels": {"known_error": "G₀W₀'s edges aren't shown to be better than the hybrids'. It has no vertex terms or vibrations, its gap of Si is 1.41 eV, or 26% over the 1.12 measured at room temperature, and a start from r²SCAN made seven crystals' gaps 6 to 15% narrower.", "Si": {"valence": -0.55, "conduction": 0.86}}}, "binding_energy_eV": {"against a free H atom": {"with both in charge 0": {"HSE06": 4.65, "HISS": 4.7}, "at the valence edge": {"HSE06": 4.36, "HISS": 4.64, "r²SCAN": 4.04}, "at mid-gap": {"HSE06": 3.79, "HISS": 3.94, "r²SCAN": 3.66}, "at the conduction edge": {"HSE06": 3.23, "HISS": 3.23, "r²SCAN": 3.28}}, "against interstitial H, as found at one place 4.5 Å into the amorphous Si₂N₂O": {"at the valence edge, where HSE06 gives that the charge +1": {"HSE06": 0.75, "r²SCAN": 0.72}, "at mid-gap, where HSE06 gives that the charge +1": {"HSE06": 0.75, "r²SCAN": 0.72}, "at the conduction edge, where HSE06 gives that the charge +1": {"HSE06": 0.75, "r²SCAN": 0.72}}}, "reaction_energy_at_mid-gap_eV": {"exchanging atoms with H₂ molecules": {"HSE06": -1.53, "HISS": -1.67, "r²SCAN": -1.33}}, "effect on the gap of Si": {"bare, it has the charge −1 across the gap, as a fixed charge or an ionised acceptor; with the passivant, it is neutral across the gap": ["HSE06", "HISS", "r²SCAN"]}, "lowest_held_charges_as_the_Fermi_level_rises_through_that_gap": {"bare": {"HSE06": ["−1"], "HISS": ["−1"], "TASK": ["−1"], "r²SCAN": ["−1"]}, "passivated": {"HSE06": ["0"], "HISS": ["0"], "r²SCAN": ["0"]}}, "charge_transition_levels_eV": {"bare": {"0/−1": {"HSE06": -0.29, "HISS": -0.06, "TASK": -0.69}}, "passivated": "No deep level was found."}, "agreement_of_the_functionals": {"spread_of_the_binding_energy_at_mid-gap": "0.28 eV, or 7% of HSE06's binding energy", "all_give_the_reaction_with_the_elements_one_sign": true, "all_give_one_effect_on_the_gap": true}, "bare_at_mid-gap_in_HSE06": [{"charge": "−1", "net_spin_moment_mu_B": 0, "atoms": [{"atom": "N169", "bonds_angstrom": {"Si206": 1.631, "Si183": 1.639}, "bond_angles_degrees": [153.4], "iao_charge": -1.2, "iao_charge_in_the_clean_stack": -1.03}], "largest_move_of_a_host_atom_angstrom": {"within 5 Å": 0.4, "beyond": 0.04}, "localised_orbitals": [{"eV": -0.96, "spin": "both", "filling": 1.0, "share_on_the_near_atoms": 0.46, "largest_shares": {"N169": 0.3, "N131": 0.05}}, {"eV": -0.73, "spin": "both", "filling": 1.0, "share_on_the_near_atoms": 0.57, "largest_shares": {"N169": 0.35, "N131": 0.05}}], "included_correction_for_periodic_images_eV": 0.13}], "passivated_in_HSE06": [{"charge": "0", "net_spin_moment_mu_B": 0, "atoms": [{"atom": "N169", "bonds_angstrom": {"H170": 1.019, "Si183": 1.743, "Si206": 1.745}, "bond_angles_degrees": [103.7, 107.4, 148.3], "iao_charge": -1.03, "iao_charge_in_the_clean_stack": -1.03}, {"atom": "H170", "bonds_angstrom": {"N169": 1.019}, "iao_charge": 0.3, "iao_charge_in_the_clean_stack": 0.3}], "distances_across_the_defect_angstrom": {"N169–H170": 1.02}, "largest_move_of_a_host_atom_angstrom": {"within 5 Å": 0.01, "beyond": 0.0}, "included_correction_for_periodic_images_eV": 0.0, "near_atoms_angstrom": {"H170": [-0.19, 0.17, 0.44], "N169": [0.19, -0.17, -0.44], "Si206": [-1.07, -1.2, -1.07], "Si183": [1.71, 0.65, -0.7], "N125": [-1.59, -2.26, 0.29], "N121": [-2.24, -0.05, -1.74], "O230": [0.97, -2.6, 0.7], "N150": [2.76, 0.48, 0.74], "N122": [-0.95, 2.49, -1.18], "N133": [1.74, 2.33, -0.84], "O234": [-0.54, -1.51, 2.59], "Si204": [-0.45, -2.67, 1.44], "Si188": [-1.46, 1.37, -2.43], "N131": [2.26, 0.15, -2.24], "H172": [-1.78, 1.77, 1.96], "O226": [1.11, 0.55, 2.93], "O231": [-0.71, -2.17, -2.35], "O221": [-0.15, 0.75, -3.25], "N171": [-1.56, 2.71, 1.65]}}], "hydrogen's_vibrations_in_r²SCAN": {"charge": "0", "stretches_with_only_that_bond's_atoms_moving_per_cm": [{"bond": "N169–H170", "length_angstrom": 1.022, "with_H": {"harmonic": 3432, "anharmonic_fundamental": 3288}, "with_D": {"harmonic": 2507, "anharmonic_fundamental": 2430}}], "harmonic_modes_of_its_H_with_all_other_atoms_held_per_cm": [371, 1206, 3323], "their_zero_point_energy_eV": {"H": 0.304, "D": 0.215}}, "run_times": ["r²SCAN relaxation in our DFT code, 18 runs (243 to 245 atoms): 43 to 1,125 s each on 16 vCPUs (AMD EPYC, AMD EPYC 9755, Intel Xeon, Intel Xeon 6975P-C).", "search of the defect's forms with the learned potential PET-MAD, 4 runs (243 to 245 atoms): 227 to 429 s each on 16 vCPUs (Intel Xeon).", "r²SCAN single point with a search for lower states in our DFT code, 3 runs (243 to 244 atoms): 87 to 213 s each on 16 vCPUs (AMD EPYC, Intel Xeon).", "r²SCAN rough single points on the proposed forms in our DFT code, 8 runs (243 to 245 atoms): 22 to 168 s each on 16 vCPUs (AMD EPYC, Intel Xeon).", "HSE06 relaxation in our DFT code, 3 runs (243 to 244 atoms): 251 to 492 s each on 16 vCPUs (AMD EPYC, Intel Xeon).", "HSE06 single point with a search for lower states in our DFT code, 4 runs (243 to 244 atoms): 364 to 1,435 s each on 32 vCPUs (AMD EPYC, Intel Xeon).", "HSE06 relaxation in our DFT code, 2 runs (243 atoms): 23 to 32 s each on one H200.", "HISS single point with a search for lower states in our DFT code, 2 runs (243 atoms): 60 to 82 s each on one H200.", "HISS single point with a search for lower states in our DFT code (244 atoms): 365 s on 32 vCPUs (AMD EPYC).", "TASK single point with a search for lower states in our DFT code, 3 runs (243 to 244 atoms): 89 to 438 s each on 16 vCPUs (AMD EPYC).", "relaxations with a learned potential, and not DFT, 7 runs (244 to 245 atoms): 7 to 18 s each on one shared H100.", "HISS single point with a search for lower states in our DFT code (244 atoms): 79 s on one H100.", "r²SCAN displacements of hydrogen in our DFT code (244 atoms): 627 s on 16 vCPUs (Intel Xeon).", "r²SCAN relaxation in our DFT code, 17 runs (244 to 245 atoms): 11 to 24 s each on one H100.", "r²SCAN single point with a search for lower states in our DFT code, 3 runs (245 atoms): 11 to 17 s each on one H100.", "HSE06 relaxation in our DFT code, 4 runs (245 atoms): 17 to 26 s each on one H100.", "HSE06 single point with a search for lower states in our DFT code, 3 runs (245 atoms): 30 to 35 s each on one H100."]}